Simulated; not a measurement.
{"formula": "Sr2YZrAs4", "space_group": "P2/m", "property": "Bader charges", "method": {"name": "r²SCAN+rVV10, with Bader's analysis of the density", "program": "our DFT code", "known_error": "In our tests on over 100 crystals, our DFT code's and VASP's mean charges of an element differed by 0.01 e in the median, and by about 0.3 e at most, in perchlorates, where our DFT code's match a calculation with all the electrons."}, "notes": ["A Bader charge is not an oxidation state: in a salt it's usually smaller, and in an alloy it also counts how the atoms share the space.", "Our own script averages the atoms' charges, and gives any maximum of the density on a bond between two like atoms of a non-metal or metalloid to those atoms.", "Electrons between the atoms, as in an electride, count as an atom's unless the density has a maximum there."], "values": {"mean_charges_e": {"Sr": 1.4, "Y": 1.8, "Zr": 1.84, "As": -1.61}, "mean_basin_volumes_Å3": {"Sr": 19.2, "Y": 15.6, "Zr": 15.0, "As": 34.9}}, "structure": {"cell": {"a": 7.154, "b": 4.114, "c": 7.472, "beta": 108.4}, "sites": [["Sr", "1a", 0, 0, 0], ["Sr", "1e", 0.5, 0.5, 0], ["Y", "1f", 0, 0.5, 0.5], ["Zr", "1g", 0.5, 0, 0.5], ["As", "2m", 0.2519, 0, 0.7196], ["As", "2n", 0.2722, 0.5, 0.285]], "relaxed_in": "r²SCAN+rVV10", "starting_structure": "a calculated one from the Alexandria database"}, "ground_state": {"method": "r²SCAN+rVV10", "program": "our DFT code", "energy_above_hull_meV_per_atom": 62, "magnetic_order": "none"}, "run_times": {"this_property": ["Our DFT code, r²SCAN+rVV10 single point with Bader charges (8 atoms, 420 k-points): 16 s on 16 vCPUs (AMD EPYC)."]}}